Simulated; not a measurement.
{"formula": "Rh2AgB", "space_group": "P-3m1", "property": "relaxed structure and formation energy", "method": {"name": "r²SCAN", "program": "dft", "known_error": "On alloys and other crystals with few anions or none in our tests, it missed measured formation enthalpies by 0.05 eV per atom and volumes by 1.5% on average. Its competing phases and elements may have used any of our builds. Put on one zero, their energies agreed within 0.13 meV per atom in nine of ten, but about one magnetic run in fifty ended in another state."}, "notes": ["A learned potential took the relaxation's first steps, and DFT finished it. No distortion of lower symmetry was looked for, except any that an order of spins or orbitals brings, so the crystal may be unstable against one.", "The hull is built from a list of measured and predicted phases of these elements, in the same method. Most of those were relaxed by a learned potential and then loosely by DFT, which in a few left the potential's cell as it was.", "In our tests the cohesive energies of 22 transition metals missed by 0.4 eV per atom on average, and a compound carries its elements' errors in proportion.", "The states at the Fermi level are averaged over about 0.1 eV.", "The formation energy is relative to fcc Rh, fcc Ag and α-rhombohedral B.", "Our list of phases has no other structure of this formula, so none was compared."], "values": {"formation_energy_eV_per_atom": -0.174, "energy_above_hull_meV_per_atom": 63, "cohesive_energy_eV_per_atom": 5.16, "band_gap_eV": 0.0, "states_at_fermi_level_per_eV_per_atom": 0.45, "unenhanced_sommerfeld_coefficient_mJ_per_K2_per_mol_of_atoms": 1.06, "density_g_per_cm3": 10.19, "volume_Å3_per_atom": 13.23, "magnetic_order": "none", "dimensions_of_bonding": 3, "is_polar": false, "nearest_neighbours_Å": {"Rh–B": 2.09, "Rh–Ag": 2.84}, "neighbours": {"Rh": "3 B at 2.09 Å, 3 Ag at 2.84 Å and 9 Rh (3 at 2.92 and 6 at 2.98 Å)", "Ag": "6 Rh at 2.84 Å and 6 Ag at 2.98 Å [cuboctahedron]", "B": "6 Rh at 2.09 Å [BRh₆ octahedron]"}, "lowest_mixture_of_other_formulas": [{"formula": "Rh2B", "space_group": "P2_1/m", "share_of_atoms": 0.75, "formation_energy_eV_per_atom": -0.316, "structure_is_from": "our own calculations"}, {"formula": "Ag", "share_of_atoms": 0.25}], "energy_above_that_mixture_meV_per_atom": 63}, "structure": {"cell": {"a": 2.982, "c": 6.871}, "sites": [["Rh", "2d", "1/3", "2/3", 0.3281], ["Ag", "1a", 0, 0, 0], ["B", "1b", 0, 0, 0.5]], "relaxed_in": "r²SCAN", "before_relaxation": {"source": "a calculated one from the Alexandria database", "space_group": "P-3m1", "cell": {"a": 2.972, "c": 7.083}, "sites": [["Rh", "2d", "1/3", "2/3", 0.3265], ["Ag", "1a", 0, 0, 0], ["B", "1b", 0, 0, 0.5]]}}, "notes_on_the_results": {"notes": ["No lower state came from starting with parallel or opposed spins."]}, "run_times": {"relaxation_and_ground_state": ["The learned potential PET-MAD, first guess at the structure, which DFT may not use (4 atoms): 13 s on 4 vCPUs (AMD EPYC).", "r²SCAN single point, 10 runs: from 5 s (4 atoms, 576 k-points, light settings) to 21 s (8 atoms, 288 k-points, spin-polarised, light settings) on 4 vCPUs (AMD EPYC), summing to 1.8 min.", "r²SCAN relaxation (4 atoms, 845 k-points, 7 steps): 12 s on 4 vCPUs (AMD EPYC).", "r²SCAN relaxation (4 atoms, 4,608 k-points, 9 steps): 19 s on 16 vCPUs (AMD EPYC).", "r²SCAN single point with band energies (4 atoms, 882 k-points, bands at 449 k-points): 15 s on 4 vCPUs (AMD EPYC).", "Together these used 15 vCPU-minutes."]}}